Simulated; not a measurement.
{"formula": "BaAuScTe2Se", "space_group": "Cmcm", "property": "effective masses", "method": {"name": "r²SCAN+rVV10 without spin–orbit coupling or phonons, as the bare bands' conductivity masses, averaged over each edge's carriers at 300 K", "program": "The DFT code and BoltzTraP2 26.3.1", "known_error": "In our tests against HSE06 with spin–orbit coupling, r²SCAN's mean masses were 8% off for the electrons of 12 semiconductors and 13% off for the holes of nine, which were mostly too light."}, "notes": ["A carrier's mass is the harmonic mean over directions.", "The distance to the next band is the least at one k-point, among the states within 0.1 eV of the edge.", "Spin–orbit coupling on its heavy atoms can change the masses markedly.", "Coordinates of k are in the reciprocal axes of the conventional cell.", "The remaining notes are on the crystal's structure and ground state.", "Without spin–orbit coupling, a narrow gap in r²SCAN+rVV10 of a compound of Sb, Te, Hg or Tl can be too wide as well as too narrow.", "With spin–orbit coupling a gap in r²SCAN+rVV10 is usually too narrow, so it needn't be nearer the real one than the gap without."], "structure": {"cell": {"a": 4.304, "b": 14.514, "c": 10.797}, "sites": [["Ba", "4c", 0, 0.2558, 0.25], ["Au", "4c", 0, 0.5339, 0.25], ["Sc", "4a", 0, 0, 0], ["Te", "8f", 0, 0.3625, 0.5425], ["Se", "4c", 0, 0.9284, 0.25]], "relaxed_in": "r²SCAN+rVV10", "starting_structure": "a calculated one from the Open Quantum Materials Database"}, "values": {"electron_mass_mₑ": 0.75, "electron_masses_by_direction_mₑ": {"along a": 0.4, "along b": 1.3, "along c": 1.4}, "electron_density_of_states_mass_mₑ": 0.81, "effective_density_of_conduction_states_at_300_K_per_cm3": 1.8e+19, "conduction_bottom_at": "zone-boundary point k = (0, 1, 0)", "distance_to_the_next_conduction_band_eV": 0.06, "hole_mass_mₑ": 0.38, "hole_masses_by_direction_mₑ": {"along a": 0.19, "along b": 0.71, "along c": 0.88}, "hole_density_of_states_mass_mₑ": 0.45, "effective_density_of_valence_states_at_300_K_per_cm3": 7.7e+18, "valence_top_at": "Γ", "distance_to_the_next_valence_band_eV": 0.2}, "ground_state": {"method": "r²SCAN+rVV10", "program": "dft", "energy_above_hull_meV_per_atom": 84, "magnetic_order": "none"}, "run_times": {"this_property": ["r²SCAN+rVV10 single point with band energies, 6 runs (12 atoms, 80 k-points): from 11 s (bands at 42 k-points) to 28 s (bands at 320 k-points) on 16 vCPUs (AMD EPYC), summing to 1.9 min.", "BoltzTraP2, band interpolation and Boltzmann transport (12 atoms, 5 bands, 468 irreducible k-points): 10 s on 4 vCPUs (AMD EPYC).", "Together these used 31 vCPU-minutes."]}}